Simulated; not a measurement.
{"formula": "La5As2O10Cl", "space_group": "C2/m", "property": "spin–orbit splittings at the band edges", "method": {"name": "r²SCAN with spin–orbit coupling", "program": "dft", "known_error": "In our tests on 11 semiconductors with no atom heavier than tellurium, r²SCAN's split-off energies were typically 5% under the measured ones (in Carrier and Wei, arXiv:cond-mat/0403409), while its gaps are usually too narrow, and its spin splittings have had only one test against measurement (Sakano et al., arXiv:1205.3005)."}, "notes": ["The bands, and so the gap, were made self-consistent with spin–orbit coupling, with no atom moved.", "The crystal has an inversion, which with time reversal keeps every level twofold, so no band's spins are split.", "Coordinates of k are in the reciprocal axes of the conventional cell.", "The remaining notes are on the crystal's structure and ground state.", "The gap in r²SCAN is typically 20 to 30% too narrow, by our tests."], "values": {"r²SCAN_gap_without_the_coupling_eV": 3.63, "r²SCAN_gap_with_the_coupling_eV": 3.63, "valence_top_at": "zone-boundary point k = (0.5, 0.5, 0)", "conduction_bottom_at": "Γ", "valence_spin_splitting_meV": 0, "valence_spin_splitting_coefficient_α_eV_Å": 0, "conduction_spin_splitting_meV": 0, "conduction_spin_splitting_coefficient_α_eV_Å": 0}, "structure": {"cell": {"a": 12.773, "b": 5.76, "c": 9.264, "beta": 117.41}, "sites": [["La", "2a", 0, 0, 0], ["La", "4i", 0.2489, 0, 0.8649], ["La", "4i", 0.5014, 0, 0.2938], ["As", "4i", 0.2167, 0, 0.3879], ["O", "4i", 0.3541, 0, 0.3856], ["O", "8j", 0.1204, 0.2546, 0.917], ["O", "8j", 0.1423, 0.2319, 0.2487], ["Cl", "2c", 0, 0, 0.5]], "relaxed_in": "r²SCAN", "starting_structure": "a guess, made by putting other elements into another crystal's structure, and relaxing or resizing it with learned potentials"}, "ground_state": {"method": "r²SCAN", "program": "dft", "energy_above_hull_meV_per_atom": 0, "magnetic_order": "none"}, "notes_on_the_results": {"notes": ["Without the coupling, neither edge is a threefold level that lies clear of the other bands, so no split-off energy is given."]}, "run_times": {"this_property": ["r²SCAN+SOC single point with band energies (18 atoms, 36 k-points, with a search for the band edges over many further k-points): 32 s on 16 vCPUs (Intel Xeon)."]}}